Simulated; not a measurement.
{"formula": "Ag6AuSn", "space_group": "Pmm2", "property": "Mössbauer parameters", "of": {"nucleus": "119Sn"}, "method": {"name": "r²SCAN", "program": "dft", "known_error": "In our tests its isomer shifts missed 27 measured ones by 0.12 mm/s on average, and its splittings were typically a quarter off, and too large for tin(II)."}, "notes": ["The parameters are for atoms at rest. Velocities are for the γ ray of 23.87 keV. The splitting has the sign of eQVzz, for the excited level's tabulated quadrupole moment Q of −132 mb (Stone, IAEA, INDC(NDS)-0833, 2021).", "The isomer shift is against CaSnO₃ or SnO₂, from the density at the nucleus by a straight line that is fitted to the measured shifts of 27 sites. How well it ranks similar crystals hasn't been tested.", "Spin–orbit coupling is left out, which can move the gradients at and beside Au and Sn. In our tests it moved some heavy elements' by next to nothing, and Bi's in Bi₂Se₃ by over half."], "caution": "Some of these results are doubtful; see the notes after them.", "values": {"sites": {"Sn": {"isomer_shift_mm_per_s": 2.05, "quadrupole_splitting_mm_per_s": -0.04}}}, "structure": {"cell": {"a": 4.822, "b": 5.873, "c": 5.091}, "sites": [["Ag", "1a", 0, 0, 0], ["Ag", "1d", 0.5, 0.5, 0.3345], ["Ag", "2g", 0, 0.2542, 0.5038], ["Ag", "2h", 0.5, 0.254, 0.8364], ["Au", "1b", 0, 0.5, -0.0012], ["Sn", "1c", 0.5, 0, 0.3397]], "relaxed_in": "r²SCAN", "starting_structure": "a calculated one from the Open Quantum Materials Database"}, "ground_state": {"method": "r²SCAN", "program": "dft", "energy_above_hull_meV_per_atom": 20, "magnetic_order": "none"}, "notes_on_the_results": {"notes": ["At Sn, a coarser mesh of k-points changes the quadrupole splitting by 0.02 mm/s.", "So its gradient, in 10²¹ V/m², isn't given as a value: Vzz = +0.43 along a and η = 0.26.", "By Löwdin's projections, Sn's valence shell holds 1.65 s and 3.33 p electrons, of which the p orbital along the axis of Vzz holds 1.12 electrons, and the two across it 1.11 each on average. These counts move charge from anions to cations, so they compare only between sites with like neighbours, and to about 0.03 electron. In our tests an imbalance of under 0.2 electron followed the gradient poorly. In a few test crystals an s electron was worth about +3.6 mm/s of shift, and a p electron −0.4."]}, "run_times": {"this_property": ["r²SCAN single point with electric field gradients, 2 runs (8 atoms): 22 s (1,296 k-points) and 42 s (2,640 k-points) on 16 vCPUs (AMD EPYC).", "r²SCAN single point (8 atoms, 588 k-points): 57 s on 4 vCPUs (AMD EPYC).", "Together these used 21 vCPU-minutes."]}}